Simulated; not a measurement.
{"material": "amorphous Si₀.₈Ga₀.₂O₁.₉ on GaP", "family": "amorphous insulators on silicon, germanium and other cubic channels", "design": {"channel": "GaP", "host": "Si", "guest": "Ga", "share": 0.2, "nitrogen": 0}, "what": "one periodic stack of amorphous Si₀.₈Ga₀.₂O₁.₉ and GaP(001), with two interfaces", "formula": "Ga58O107P40Si40", "method": "A stack is periodic, with two abrupt interfaces on GaP(001), and has no native oxide, interlayer, hydrogen or fixed charge. Both of the channel's faces end in Ga. The insulator has just enough extra anions to take the electrons of the faces' cut bonds. The insulator was melted and quenched between the faces by the learned potential PET-MAD, with every mass set to 25 u, under restraints that keep the channel whole, its back bonds free of anions, the anions apart and the film unpolarised. Then r²SCAN relaxed it for up to about eight steps at one k-point, with the channel's inner planes held, and lined up the two sides by the potentials at their atoms. The insulator's edges are medians over 6 cells of the glass alone, which PET-MAD quenched and r²SCAN relaxed. They are from PBE0 with 1/ε∞ of exact exchange, in one snapshot of PET-MAD's zero-point and 300 K vibrations. The channel's edges are HSE06's at r²SCAN's lattice, with the valence edge raised as spin–orbit coupling raises r²SCAN's. The code is our DFT code, but for the channel's lattice and spin–orbit shift and the glass's ε∞, which are VASP's.", "check_against_measurements": {"summary": "This method failed its check, against internal photoemission from one group on 12 channels and photoemission from seven groups on silicon. Between channels, a change in the insulator's conduction edge over the channel's valence edge was 0.68 eV off (root mean square), where 0.5 was allowed and predicting no change gives 0.70. A change of insulator was 0.69 eV off for electrons, against 0.64, and 0.87 for holes, against 0.92. Without silica, both were about twice as far off as predicting no change. Against internal photoemission, the conduction edges of insulators other than silica lay 0.5 eV too low on silicon, on average, and 0.5 eV too high on germanium. Barriers for holes were 0.7 eV too high on average, and Al₂O₃'s and HfO₂'s on silicon 0.9 to 2.3 eV too high. Nine of the alloy channels weren't compared, SiGe among them. The channel's gap, which the barrier for electrons subtracts, is unchecked, as are the density, the permittivity and the bonds.", "properties": {}}, "caveats": ["The potential feels no long-range field, and it sets where the ions near the interface end up, and so the interface's dipole. Melting eight pairs again in r²SCAN moved their mean barriers by up to 0.7 eV, and the standard errors leave that out.", "A stack has a gap if r²SCAN gives it over 0.3 eV at its one k-point. The others are averaged in, and the mean is unsound if they are the majority.", "By our own rule, a cell is partly crystallised if its cations' strongest Bragg peak is over half a perfect crystal's. Glassy ones have 0.15 to 0.4 of it, and some lie between.", "The hybrid's gaps of these glasses can miss those of real films by about 2 eV either way. Silica's is 9.9 eV against a measured 8.9 (Afanas'ev and Stesmans, 2000)."], "this_stack": {"electron_barrier_ev": 1.558, "hole_barrier_ev": 4.427, "r2scan_gap_at_one_k_point_ev": 2.265}, "mean_of_all_stacks": {"electron_barrier_ev": 2.387, "hole_barrier_ev": 3.596, "percent_with_a_gap": 80.0}, "partly_crystallised": false, "strongest_bragg_peak_of_the_cations": 0.158, "mean_atom_of_the_channel_faces": {"bonds_to_insulator_anions": 2.0, "bonds_to_insulator_cations": 0.188, "bonds_along_the_face": 0.0, "share_with_under_four_bonds": 0.062}, "largest_force_left_ev_angstrom": 0.057, "quench_ps": 13.8, "structure_from_learned_potential": {"lattice_angstrom": [[10.9, 0.0, 0.0], [0.0, 10.9, 0.0], [0.0, 0.0, 34.858]], "sites_fractional": [["Ga", 0.0307, 0.0379, 0.4034], ["Ga", 0.2548, 0.2521, 0.3843], ["Ga", 0.0399, 0.5334, 0.3867], ["Ga", 0.2529, 0.7337, 0.396], ["Ga", 0.5283, 0.015, 0.3889], ["Ga", 0.7499, 0.2682, 0.4031], ["Ga", 0.529, 0.5359, 0.3754], ["Ga", 0.7422, 0.7396, 0.3874], ["P", 0.1324, 0.3807, 0.3487], ["P", 0.3832, 0.1217, 0.3515], ["P", 0.1328, 0.8864, 0.36], ["P", 0.3671, 0.6302, 0.3477], ["P", 0.6365, 0.372, 0.353], ["P", 0.8815, 0.1386, 0.3611], ["P", 0.6276, 0.8782, 0.349], ["P", 0.8864, 0.6346, 0.3506], ["Ga", 0.9982, 0.2522, 0.3147], ["Ga", 0.2502, 0.9971, 0.3142], ["Ga", 0.0079, 0.7644, 0.3147], ["Ga", 0.2526, 0.5008, 0.3098], ["Ga", 0.5055, 0.2527, 0.3128], ["Ga", 0.7589, 0.0096, 0.3152], ["Ga", 0.4996, 0.7556, 0.3115], ["Ga", 0.7604, 0.5047, 0.3132], ["P", 0.125, 0.125, 0.2736], ["P", 0.375, 0.375, 0.2736], ["P", 0.125, 0.625, 0.2736], ["P", 0.375, 0.875, 0.2736], ["P", 0.625, 0.125, 0.2736], ["P", 0.875, 0.375, 0.2736], ["P", 0.625, 0.625, 0.2736], ["P", 0.875, 0.875, 0.2736], ["Ga", 0.0, 0.0, 0.2345], ["Ga", 0.25, 0.25, 0.2345], ["Ga", 0.0, 0.5, 0.2345], ["Ga", 0.25, 0.75, 0.2345], ["Ga", 0.5, 0.0, 0.2345], ["Ga", 0.75, 0.25, 0.2345], ["Ga", 0.5, 0.5, 0.2345], ["Ga", 0.75, 0.75, 0.2345], ["P", 0.125, 0.375, 0.1954], ["P", 0.375, 0.125, 0.1954], ["P", 0.125, 0.875, 0.1954], ["P", 0.375, 0.625, 0.1954], ["P", 0.625, 0.375, 0.1954], ["P", 0.875, 0.125, 0.1954], ["P", 0.625, 0.875, 0.1954], ["P", 0.875, 0.625, 0.1954], ["Ga", 0.0, 0.25, 0.1563], ["Ga", 0.25, 0.0, 0.1563], ["Ga", 0.0, 0.75, 0.1563], ["Ga", 0.25, 0.5, 0.1563], ["Ga", 0.5, 0.25, 0.1563], ["Ga", 0.75, 0.0, 0.1563], ["Ga", 0.5, 0.75, 0.1563], ["Ga", 0.75, 0.5, 0.1563], ["P", 0.125, 0.125, 0.1173], ["P", 0.375, 0.375, 0.1173], ["P", 0.125, 0.625, 0.1173], ["P", 0.375, 0.875, 0.1173], ["P", 0.625, 0.125, 0.1173], ["P", 0.875, 0.375, 0.1173], ["P", 0.625, 0.625, 0.1173], ["P", 0.875, 0.875, 0.1173], ["Ga", 0.0011, 0.9984, 0.0785], ["Ga", 0.2485, 0.2514, 0.079], ["Ga", 0.9918, 0.5025, 0.0765], ["Ga", 0.262, 0.7404, 0.0798], ["Ga", 0.4989, 0.0016, 0.0808], ["Ga", 0.755, 0.2494, 0.0744], ["Ga", 0.5053, 0.4918, 0.0782], ["Ga", 0.7502, 0.7477, 0.0773], ["P", 0.1168, 0.3677, 0.039], ["P", 0.3794, 0.1279, 0.0431], ["P", 0.1399, 0.8711, 0.0442], ["P", 0.3787, 0.6109, 0.0397], ["P", 0.6242, 0.3766, 0.0345], ["P", 0.8816, 0.1133, 0.035], ["P", 0.6168, 0.8756, 0.0426], ["P", 0.8654, 0.6231, 0.0343], ["Ga", 0.0236, 0.2271, 0.996], ["Ga", 0.2509, 0.0064, 0.006], ["Ga", 0.0149, 0.7497, 0.0065], ["Ga", 0.2299, 0.5047, 0.0029], ["Ga", 0.5067, 0.232, 0.998], ["Ga", 0.7184, 0.0102, 0.0008], ["Ga", 0.4926, 0.7541, 0.0024], ["Ga", 0.701, 0.5268, 0.9885], ["Si", 0.4232, 0.8408, 0.6621], ["O", 0.571, 0.556, 0.6148], ["O", 0.326, 0.3021, 0.429], ["Si", 0.6053, 0.0837, 0.4611], ["O", 0.5795, 0.7545, 0.7408], ["O", 0.2907, 0.113, 0.6315], ["O", 0.5394, 0.7546, 0.6539], ["Si", 0.334, 0.6822, 0.5233], ["O", 0.7054, 0.5975, 0.6771], ["O", 0.8136, 0.6762, 0.9405], ["O", 0.2411, 0.7127, 0.563], ["Si", 0.4107, 0.1955, 0.515], ["O", 0.7733, 0.9088, 0.7902], ["O", 0.9685, 0.9952, 0.6488], ["O", 0.6477, 0.9402, 0.5733], ["Si", 0.4624, 0.9478, 0.9298], ["O", 0.5803, 0.2266, 0.8626], ["Si", 0.912, 0.6793, 0.9049], ["Si", 0.3451, 0.5321, 0.7139], ["O", 0.7351, 0.0308, 0.4749], ["Si", 0.1416, 0.5833, 0.9379], ["Si", 0.6902, 0.7793, 0.9427], ["O", 0.6428, 0.549, 0.8784], ["Si", 0.815, 0.5732, 0.7077], ["Si", 0.8382, 0.6292, 0.5579], ["O", 0.4613, 0.621, 0.9242], ["O", 0.4449, 0.1341, 0.5553], ["O", 0.6712, 0.2442, 0.7422], ["O", 0.3523, 0.7697, 0.9726], ["O", 0.7595, 0.8835, 0.6398], ["O", 0.1172, 0.8739, 0.5993], ["O", 0.948, 0.0562, 0.9244], ["O", 0.5281, 0.3744, 0.8106], ["Si", 0.2574, 0.8302, 0.5942], ["O", 0.2053, 0.5456, 0.6959], ["O", 0.7348, 0.249, 0.6032], ["O", 0.0769, 0.1053, 0.5936], ["O", 0.9577, 0.8224, 0.9045], ["Si", 0.6801, 0.2216, 0.6451], ["O", 0.2258, 0.6782, 0.9139], ["O", 0.6643, 0.7781, 0.896], ["Si", 0.5687, 0.6102, 0.6586], ["Si", 0.4165, 0.1202, 0.6559], ["O", 0.5972, 0.0799, 0.7966], ["O", 0.3441, 0.0393, 0.8407], ["O", 0.612, 0.1169, 0.9819], ["O", 0.7464, 0.1046, 0.6644], ["Si", 0.8894, 0.1952, 0.9193], ["Si", 0.4337, 0.7748, 0.7452], ["O", 0.7661, 0.3479, 0.4493], ["O", 0.4674, 0.9796, 0.6504], ["O", 0.9334, 0.2762, 0.9554], ["Si", 0.2894, 0.1596, 0.9457], ["O", 0.7161, 0.0245, 0.8585], ["Si", 0.6998, 0.6749, 0.8624], ["O", 0.3844, 0.8025, 0.4997], ["O", 0.1432, 0.6256, 0.4151], ["O", 0.9634, 0.9896, 0.4488], ["Si", 0.0865, 0.6135, 0.6757], ["O", 0.6237, 0.4524, 0.9477], ["O", 0.9508, 0.5537, 0.6882], ["Si", 0.2754, 0.3851, 0.5627], ["Si", 0.7369, 0.0328, 0.8118], ["O", 0.392, 0.8486, 0.9032], ["O", 0.1001, 0.249, 0.6555], ["O", 0.8303, 0.6942, 0.7376], ["Si", 0.012, 0.9778, 0.6041], ["O", 0.3863, 0.7846, 0.4246], ["Si", 0.7364, 0.6946, 0.4815], ["Ga", 0.5644, 0.2465, 0.7801], ["Ga", 0.7208, 0.392, 0.5797], ["O", 0.3515, 0.0181, 0.9562], ["O", 0.1546, 0.1524, 0.4213], ["O", 0.6218, 0.1393, 0.417], ["O", 0.3654, 0.6389, 0.7461], ["O", 0.8907, 0.9446, 0.5796], ["O", 0.745, 0.6212, 0.5216], ["O", 0.5317, 0.2013, 0.6409], ["O", 0.3811, 0.8398, 0.7059], ["O", 0.2159, 0.2881, 0.5903], ["O", 0.7417, 0.1756, 0.9169], ["Si", 0.4955, 0.5228, 0.5752], ["O", 0.1704, 0.1376, 0.9763], ["Si", 0.5486, 0.5072, 0.9114], ["O", 0.7875, 0.5982, 0.4494], ["O", 0.7719, 0.7311, 0.585], ["O", 0.7791, 0.8734, 0.4168], ["O", 0.611, 0.6468, 0.4004], ["O", 0.3567, 0.9102, 0.5729], ["O", 0.8486, 0.1314, 0.806], ["Si", 0.3247, 0.2454, 0.7337], ["O", 0.9791, 0.6676, 0.5509], ["O", 0.3866, 0.2582, 0.9604], ["O", 0.8491, 0.9393, 0.7097], ["Ga", 0.7006, 0.7682, 0.7751], ["O", 0.5289, 0.0527, 0.9064], ["O", 0.2447, 0.1546, 0.9021], ["O", 0.7836, 0.4572, 0.734], ["O", 0.3637, 0.4693, 0.5891], ["O", 0.1547, 0.4683, 0.5501], ["O", 0.0735, 0.7528, 0.694], ["O", 0.782, 0.9042, 0.9551], ["O", 0.5372, 0.1782, 0.4892], ["O", 0.4031, 0.8688, 0.7794], ["O", 0.1144, 0.6334, 0.9825], ["Si", 0.7705, 0.3168, 0.7179], ["O", 0.3567, 0.3916, 0.7308], ["O", 0.1784, 0.2266, 0.7381], ["Si", 0.168, 0.1886, 0.6195], ["Si", 0.764, 0.8749, 0.5931], ["Si", 0.832, 0.9273, 0.4565], ["Ga", 0.496, 0.9921, 0.5734], ["Si", 0.228, 0.2327, 0.4572], ["O", 0.7152, 0.3323, 0.6742], ["O", 0.0152, 0.5771, 0.9141], ["Si", 0.3584, 0.7262, 0.9277], ["O", 0.9554, 0.4872, 0.4884], ["O", 0.5977, 0.7462, 0.4716], ["O", 0.8422, 0.4975, 0.5798], ["O", 0.6563, 0.6998, 0.8199], ["O", 0.2522, 0.5969, 0.4961], ["Si", 0.9282, 0.9183, 0.9387], ["O", 0.1425, 0.3264, 0.4792], ["Si", 0.2618, 0.1535, 0.8547], ["O", 0.5627, 0.8725, 0.955], ["O", 0.3554, 0.331, 0.5272], ["O", 0.3787, 0.1701, 0.6973], ["O", 0.635, 0.6855, 0.9788], ["Ga", 0.1014, 0.6051, 0.5787], ["O", 0.8275, 0.8128, 0.4866], ["O", 0.3016, 0.1422, 0.4872], ["O", 0.1313, 0.1493, 0.8325], ["O", 0.403, 0.1798, 0.7688], ["O", 0.3088, 0.7931, 0.6361], ["Ga", 0.0578, 0.2451, 0.7043], ["O", 0.5821, 0.4224, 0.5549], ["O", 0.9049, 0.2537, 0.7191], ["Ga", 0.4269, 0.0212, 0.7968], ["O", 0.1018, 0.6067, 0.6301], ["Ga", 0.9721, 0.1709, 0.8371], ["O", 0.0098, 0.8845, 0.975], ["Si", 0.4758, 0.3278, 0.8517], ["Si", 0.8637, 0.4648, 0.4524], ["Si", 0.8291, 0.9839, 0.6659], ["O", 0.4568, 0.5463, 0.6824], ["Ga", 0.9368, 0.8052, 0.7153], ["O", 0.9395, 0.4354, 0.4137], ["Ga", 0.1215, 0.484, 0.4947], ["O", 0.5119, 0.9644, 0.4485], ["Si", 0.4697, 0.8158, 0.461], ["O", 0.46, 0.4134, 0.889], ["O", 0.9371, 0.2527, 0.8796], ["Si", 0.6442, 0.1199, 0.8868], ["O", 0.3377, 0.2769, 0.8448], ["O", 0.8491, 0.6554, 0.864], ["O", 0.4576, 0.6302, 0.5448], ["O", 0.217, 0.4631, 0.9512]]}, "structure_after_r2scan": {"lattice_angstrom": [[10.9, 0.0, 0.0], [0.0, 10.9, 0.0], [0.0, 0.0, 34.858]], "sites_fractional": [["Ga", 0.027, 0.0327, 0.403], ["Ga", 0.251, 0.2494, 0.3835], ["Ga", 0.0313, 0.5301, 0.3865], ["Ga", 0.2465, 0.7271, 0.3962], ["Ga", 0.5242, 0.0133, 0.3874], ["Ga", 0.7479, 0.263, 0.4022], ["Ga", 0.5268, 0.533, 0.3766], ["Ga", 0.7354, 0.7445, 0.3847], ["P", 0.1282, 0.3792, 0.3488], ["P", 0.3797, 0.1205, 0.3508], ["P", 0.1303, 0.8827, 0.3603], ["P", 0.3644, 0.6262, 0.3483], ["P", 0.6344, 0.3705, 0.3533], ["P", 0.8797, 0.135, 0.3608], ["P", 0.622, 0.8797, 0.3466], ["P", 0.8827, 0.6354, 0.3503], ["Ga", 0.9963, 0.2498, 0.3144], ["Ga", 0.2474, 0.9942, 0.3141], ["Ga", 0.0072, 0.7626, 0.3144], ["Ga", 0.25, 0.4984, 0.3099], ["Ga", 0.5042, 0.2519, 0.3126], ["Ga", 0.7587, 0.0096, 0.3146], ["Ga", 0.4952, 0.7509, 0.3111], ["Ga", 0.7578, 0.5033, 0.3133], ["P", 0.125, 0.125, 0.2736], ["P", 0.375, 0.375, 0.2736], ["P", 0.125, 0.625, 0.2736], ["P", 0.375, 0.875, 0.2736], ["P", 0.625, 0.125, 0.2736], ["P", 0.875, 0.375, 0.2736], ["P", 0.625, 0.625, 0.2736], ["P", 0.875, 0.875, 0.2736], ["Ga", 0.0, 0.0, 0.2345], ["Ga", 0.25, 0.25, 0.2345], ["Ga", 0.0, 0.5, 0.2345], ["Ga", 0.25, 0.75, 0.2345], ["Ga", 0.5, 0.0, 0.2345], ["Ga", 0.75, 0.25, 0.2345], ["Ga", 0.5, 0.5, 0.2345], ["Ga", 0.75, 0.75, 0.2345], ["P", 0.125, 0.375, 0.1954], ["P", 0.375, 0.125, 0.1954], ["P", 0.125, 0.875, 0.1954], ["P", 0.375, 0.625, 0.1954], ["P", 0.625, 0.375, 0.1954], ["P", 0.875, 0.125, 0.1954], ["P", 0.625, 0.875, 0.1954], ["P", 0.875, 0.625, 0.1954], ["Ga", 0.0, 0.25, 0.1563], ["Ga", 0.25, 0.0, 0.1563], ["Ga", 0.0, 0.75, 0.1563], ["Ga", 0.25, 0.5, 0.1563], ["Ga", 0.5, 0.25, 0.1563], ["Ga", 0.75, 0.0, 0.1563], ["Ga", 0.5, 0.75, 0.1563], ["Ga", 0.75, 0.5, 0.1563], ["P", 0.125, 0.125, 0.1173], ["P", 0.375, 0.375, 0.1173], ["P", 0.125, 0.625, 0.1173], ["P", 0.375, 0.875, 0.1173], ["P", 0.625, 0.125, 0.1173], ["P", 0.875, 0.375, 0.1173], ["P", 0.625, 0.625, 0.1173], ["P", 0.875, 0.875, 0.1173], ["Ga", 0.0002, 0.9988, 0.0785], ["Ga", 0.2474, 0.2518, 0.0788], ["Ga", 0.9909, 0.5028, 0.076], ["Ga", 0.2607, 0.7406, 0.0797], ["Ga", 0.4987, 0.0016, 0.0804], ["Ga", 0.7537, 0.2495, 0.0744], ["Ga", 0.5045, 0.492, 0.0779], ["Ga", 0.7495, 0.7473, 0.077], ["P", 0.1141, 0.3659, 0.0383], ["P", 0.3769, 0.1269, 0.0426], ["P", 0.1373, 0.871, 0.044], ["P", 0.3748, 0.6088, 0.0391], ["P", 0.6217, 0.3749, 0.034], ["P", 0.8783, 0.1116, 0.0346], ["P", 0.6142, 0.8735, 0.0418], ["P", 0.8628, 0.6225, 0.0333], ["Ga", 0.0187, 0.2252, 0.9953], ["Ga", 0.2472, 0.0056, 0.0056], ["Ga", 0.0124, 0.7511, 0.0059], ["Ga", 0.2257, 0.5029, 0.0018], ["Ga", 0.5031, 0.2303, 0.9972], ["Ga", 0.7149, 0.0086, 0.0003], ["Ga", 0.4876, 0.7516, 0.002], ["Ga", 0.6959, 0.5253, 0.988], ["Si", 0.4108, 0.8408, 0.6596], ["O", 0.5542, 0.555, 0.6137], ["O", 0.3228, 0.298, 0.4282], ["Si", 0.6016, 0.0781, 0.4599], ["O", 0.5651, 0.7506, 0.7399], ["O", 0.274, 0.1211, 0.6309], ["O", 0.5288, 0.7563, 0.652], ["Si", 0.3229, 0.6812, 0.5222], ["O", 0.69, 0.5943, 0.6753], ["O", 0.8069, 0.6728, 0.9394], ["O", 0.2283, 0.7137, 0.5614], ["Si", 0.4075, 0.1925, 0.5127], ["O", 0.7569, 0.9066, 0.7888], ["O", 0.9557, 0.0034, 0.6489], ["O", 0.6268, 0.9282, 0.5801], ["Si", 0.4564, 0.9456, 0.9291], ["O", 0.5713, 0.2256, 0.8608], ["Si", 0.9055, 0.6763, 0.904], ["Si", 0.3291, 0.5342, 0.7121], ["O", 0.7306, 0.025, 0.4745], ["Si", 0.1355, 0.582, 0.9373], ["Si", 0.6842, 0.7767, 0.9419], ["O", 0.6358, 0.5439, 0.8777], ["Si", 0.8015, 0.5725, 0.7051], ["Si", 0.8267, 0.6267, 0.5584], ["O", 0.4542, 0.6193, 0.923], ["O", 0.444, 0.1303, 0.5527], ["O", 0.6638, 0.2437, 0.7418], ["O", 0.3476, 0.7688, 0.9718], ["O", 0.758, 0.8715, 0.6438], ["O", 0.0993, 0.8689, 0.6005], ["O", 0.9392, 0.0533, 0.9223], ["O", 0.5159, 0.3741, 0.8093], ["Si", 0.2399, 0.83, 0.5929], ["O", 0.1896, 0.5455, 0.694], ["O", 0.7305, 0.2434, 0.602], ["O", 0.061, 0.0992, 0.5912], ["O", 0.9504, 0.8196, 0.9032], ["Si", 0.6671, 0.2166, 0.6426], ["O", 0.2192, 0.6775, 0.9134], ["O", 0.6573, 0.7741, 0.895], ["Si", 0.554, 0.6109, 0.6569], ["Si", 0.4038, 0.1231, 0.6528], ["O", 0.5849, 0.0801, 0.7949], ["O", 0.3334, 0.039, 0.839], ["O", 0.6088, 0.1152, 0.9813], ["O", 0.7262, 0.0974, 0.6631], ["Si", 0.8805, 0.1924, 0.9185], ["Si", 0.4198, 0.776, 0.7432], ["O", 0.7619, 0.3359, 0.4497], ["O", 0.449, 0.9804, 0.6464], ["O", 0.9255, 0.2719, 0.9548], ["Si", 0.2847, 0.1574, 0.9451], ["O", 0.7034, 0.023, 0.857], ["Si", 0.6927, 0.67, 0.862], ["O", 0.3793, 0.8019, 0.5005], ["O", 0.1363, 0.6188, 0.4156], ["O", 0.9595, 0.9833, 0.4482], ["Si", 0.0723, 0.6134, 0.673], ["O", 0.6143, 0.4512, 0.9475], ["O", 0.936, 0.5543, 0.6848], ["Si", 0.2676, 0.379, 0.5584], ["Si", 0.724, 0.0313, 0.8106], ["O", 0.3863, 0.8468, 0.9023], ["O", 0.0847, 0.2634, 0.6482], ["O", 0.8158, 0.6931, 0.735], ["Si", 0.9955, 0.9749, 0.6043], ["O", 0.3772, 0.7802, 0.4255], ["Si", 0.7272, 0.6884, 0.4809], ["Ga", 0.553, 0.2467, 0.7789], ["Ga", 0.7145, 0.3843, 0.5774], ["O", 0.3468, 0.0164, 0.9554], ["O", 0.1502, 0.1487, 0.4205], ["O", 0.6194, 0.132, 0.4158], ["O", 0.3474, 0.6423, 0.744], ["O", 0.8715, 0.9389, 0.5816], ["O", 0.7329, 0.6225, 0.5224], ["O", 0.5197, 0.1978, 0.6352], ["O", 0.3716, 0.8423, 0.7036], ["O", 0.2029, 0.2712, 0.5804], ["O", 0.7326, 0.1734, 0.9156], ["Si", 0.483, 0.5148, 0.5744], ["O", 0.1663, 0.1366, 0.9758], ["Si", 0.5406, 0.5043, 0.9109], ["O", 0.7723, 0.5856, 0.4503], ["O", 0.7603, 0.7225, 0.5875], ["O", 0.7726, 0.8752, 0.4152], ["O", 0.6065, 0.6512, 0.399], ["O", 0.3312, 0.9208, 0.5722], ["O", 0.8388, 0.1267, 0.805], ["Si", 0.3151, 0.2462, 0.7303], ["O", 0.9665, 0.6671, 0.5508], ["O", 0.3826, 0.2559, 0.9595], ["O", 0.8457, 0.946, 0.7112], ["Ga", 0.6852, 0.765, 0.7746], ["O", 0.5187, 0.0527, 0.9053], ["O", 0.2382, 0.1526, 0.9014], ["O", 0.7741, 0.4547, 0.731], ["O", 0.3537, 0.454, 0.5881], ["O", 0.1499, 0.4682, 0.5473], ["O", 0.0582, 0.753, 0.6909], ["O", 0.7773, 0.9005, 0.9542], ["O", 0.533, 0.1763, 0.4867], ["O", 0.3892, 0.872, 0.7769], ["O", 0.1095, 0.6322, 0.9818], ["Si", 0.7582, 0.3146, 0.7153], ["O", 0.3423, 0.3938, 0.7287], ["O", 0.1687, 0.2224, 0.7301], ["Si", 0.1525, 0.1896, 0.6143], ["Si", 0.7489, 0.8653, 0.5969], ["Si", 0.8268, 0.9223, 0.4553], ["Ga", 0.4785, 0.989, 0.5749], ["Si", 0.2236, 0.2288, 0.4559], ["O", 0.6957, 0.3272, 0.6724], ["O", 0.0096, 0.575, 0.9131], ["Si", 0.352, 0.7248, 0.9271], ["O", 0.949, 0.4831, 0.4869], ["O", 0.5895, 0.7416, 0.4714], ["O", 0.8336, 0.4919, 0.5784], ["O", 0.6482, 0.6938, 0.8192], ["O", 0.2416, 0.6002, 0.4938], ["Si", 0.9225, 0.9157, 0.9376], ["O", 0.1389, 0.3247, 0.4776], ["Si", 0.2521, 0.1527, 0.8542], ["O", 0.5583, 0.8715, 0.9538], ["O", 0.3549, 0.3305, 0.5237], ["O", 0.3809, 0.1752, 0.6948], ["O", 0.6296, 0.6841, 0.978], ["Ga", 0.0916, 0.6008, 0.5762], ["O", 0.8218, 0.8044, 0.484], ["O", 0.2959, 0.138, 0.4862], ["O", 0.1204, 0.1488, 0.8325], ["O", 0.3895, 0.1814, 0.7664], ["O", 0.2982, 0.7891, 0.6336], ["Ga", 0.0459, 0.2473, 0.6973], ["O", 0.5739, 0.4179, 0.5543], ["O", 0.8933, 0.252, 0.713], ["Ga", 0.4148, 0.0234, 0.795], ["O", 0.0914, 0.6033, 0.6277], ["Ga", 0.9604, 0.1675, 0.8369], ["O", 0.0065, 0.8842, 0.9734], ["Si", 0.4659, 0.3269, 0.8507], ["Si", 0.8543, 0.4567, 0.4518], ["Si", 0.8188, 0.9844, 0.6672], ["O", 0.4405, 0.5503, 0.6808], ["Ga", 0.9234, 0.8045, 0.7137], ["O", 0.9268, 0.4315, 0.4122], ["Ga", 0.1152, 0.4835, 0.491], ["O", 0.5066, 0.9601, 0.4488], ["Si", 0.4627, 0.8134, 0.461], ["O", 0.4514, 0.4113, 0.8882], ["O", 0.9257, 0.2519, 0.8787], ["Si", 0.6341, 0.1193, 0.8857], ["O", 0.3278, 0.2759, 0.8437], ["O", 0.8419, 0.6511, 0.8631], ["O", 0.4414, 0.6216, 0.5444], ["O", 0.2103, 0.4609, 0.9501]]}, "definitions": "The barrier for holes is the channel's valence edge less the insulator's, and that for electrons is the insulator's conduction edge less the channel's. By our own rule, the glass's valence edge passes over one filled level for every 20 anions, which in oxides usually puts it 0.2 to 0.7 eV under the highest, and with nitrogen can put it further. Its conduction edge passes over up to as many empty levels that are spread over fewer than ten atoms.", "run_times": ["r²SCAN and HSE06 on the channel's crystal in our DFT code (8 atoms): 15 s on 16 vCPUs (AMD EPYC).", "melt, quench and vibrations of the glass with PET-MAD, 6 runs (116 atoms): 928 to 2,333 s each on 4 vCPUs (AMD EPYC, Intel Xeon).", "r²SCAN relaxation of the glass in our DFT code, 6 runs (116 atoms): 116 to 770 s each on 16 vCPUs (AMD EPYC, Intel Xeon).", "levels of the glass in our DFT code, once with HSE06 and twice with dielectric-dependent PBE0, 6 runs (116 atoms): 387 to 1,150 s each on 16 vCPUs (AMD EPYC, Intel Xeon).", "melt and quench of the insulator on the channel with PET-MAD, 10 runs (245 atoms): 624 to 1,297 s each on 16 vCPUs (AMD EPYC, Intel Xeon).", "r²SCAN relaxation of the stack in our DFT code, 10 runs (245 atoms): 139 to 278 s each on 16 vCPUs (AMD EPYC)."]}